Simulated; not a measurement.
{"series": "A molecule breaks one of a surface atom's bonds (the etchant: H₂O; the proton's relay: a group of the surface; the surface: α-cristobalite SiO₂(101) with 4.9 single silanols per nm²; the site: 1; the atom's end groups at first: (OH); the kind of bond: one to the solid; the earlier steps' gas: H₂O)", "what_changes": "the number of earlier steps on that atom", "about": "These values are gathered from the members' own records, and the series may have further members that aren't given here. A pair of members is compared in the methods that have both. The methods disagree on it if two put it in opposite orders, each by more than any stated margin, and it's otherwise too close to tell if one is within that margin. Signs are counted likewise. A percentage is null where the mean size is within the margin. Agreement between methods doesn't show that they're right.", "quantities": [{"quantity": "the barrier from the lowest earlier minimum on the surface to the saddle, in eV", "methods_and_checks": ["Plane-wave PAW DFT on slabs in VASP 6.6.1, with no zero-point terms. A learned potential proposed the structures, r²SCAN+rVV10 converged them, and any other method is a single point on those. Where 17 saddles from the same search were set against experiments, mostly for small molecules on silicon and metals, r²SCAN+rVV10's energy from the gas was off by 0.38 eV on average (70% of their mean size), and too low in 16. Against seven measured activation energies of eliminations from silanes, halodisilanes and germanes in the gas, r²SCAN+rVV10 with zero-point terms was off by 0.18 eV on average (8%), and missed our mark on the changes between like reactions (0.28 eV off, or about 100% of their mean size). On those molecules ωB97M-V (7%) and CCSD(T) (5%) met our marks. The highest step of one atom's removal didn't predict the measured activation energies of eight whole etches of Si and SiO₂, and missed our mark. Three of those, all by halogens or their atoms, had a stage for which no path to a stable product was found, and the other five were off by 0.8 eV on average (about 80%). These checks, and any counts of repeated searches, are from calculations in our DFT code, another code. The quickest 26 of 28 steps that were searched afresh in both codes had the same sort of outcome, though in one a search found only a part of the path. Their r²SCAN+rVV10 barriers and other energies differed by a mean 0.018 eV (under 2%), and by at most 0.05 eV but for two reaction energies (0.13 and 0.28 eV), whose searches probably found different products. The other 2 weren't compared. RPBE has no dispersion term, so can put a state that dispersion binds, as it does a large adsorbed molecule, far too high. The methods' agreement is therefore also counted without it. A value “on a cluster” is a hybrid's on the slab, corrected to the named method on a cluster that is cut from it, and so isn't independent of that hybrid's."], "members": [{"member": "0, (*O)₃Si(OH), bond to *O (a back bond)", "note": "Its own record lists a doubt.", "r²SCAN+rVV10": 2.36, "CCSD(T) on a cluster": 2.61, "HSE06-D3(BJ)": 2.48, "rev-vdW-DF2": 2.29, "RPBE": 2.7, "ωB97M-V on a cluster": 2.54}, {"member": "1, (*O)₂Si(OH)₂, bond to *O (a back bond)", "note": "Its own record lists a doubt.", "r²SCAN+rVV10": 1.95, "CCSD(T) on a cluster": 2.18, "HSE06-D3(BJ)": 2.05, "rev-vdW-DF2": 1.85, "RPBE": 2.25, "ωB97M-V on a cluster": 2.1}, {"member": "2, (*O)Si(OH)₃, bond to *O (a back bond)", "r²SCAN+rVV10": 1.59, "CCSD(T) on a cluster": 1.8, "HSE06-D3(BJ)": 1.73, "rev-vdW-DF2": 1.51, "RPBE": 1.79, "ωB97M-V on a cluster": 1.72}], "agreement": {"margin": 0.03, "all methods but CCSD(T) on a cluster and RPBE and ωB97M-V on a cluster": {"on_each_member's_sign": {"agree": 3, "disagree": 0}, "on_each_pair's_order": {"agree": 3, "disagree": 0}}, "all methods": {"on_each_member's_sign": {"agree": 3, "disagree": 0}, "on_each_pair's_order": {"agree": 3, "disagree": 0}}, "HSE06-D3(BJ) against r²SCAN+rVV10": {"on_each_member's_sign": {"agree": 3, "disagree": 0}, "on_each_pair's_order": {"agree": 3, "disagree": 0}, "mean_difference": 0.12, "mean_absolute_difference_as_percent_of_the_mean_size": 6.1, "mean_absolute_difference_in_changes_between_members_as_percent_of_their_mean_size": 5.2}, "rev-vdW-DF2 against r²SCAN+rVV10": {"on_each_member's_sign": {"agree": 3, "disagree": 0}, "on_each_pair's_order": {"agree": 3, "disagree": 0}, "mean_difference": -0.0833, "mean_absolute_difference_as_percent_of_the_mean_size": 4.2, "mean_absolute_difference_in_changes_between_members_as_percent_of_their_mean_size": 3.9}, "CCSD(T) on a cluster against r²SCAN+rVV10": {"on_each_member's_sign": {"agree": 3, "disagree": 0}, "on_each_pair's_order": {"agree": 3, "disagree": 0}, "mean_difference": 0.23, "mean_absolute_difference_as_percent_of_the_mean_size": 11.7, "mean_absolute_difference_in_changes_between_members_as_percent_of_their_mean_size": 5.2}, "RPBE against r²SCAN+rVV10": {"on_each_member's_sign": {"agree": 3, "disagree": 0}, "on_each_pair's_order": {"agree": 3, "disagree": 0}, "mean_difference": 0.28, "mean_absolute_difference_as_percent_of_the_mean_size": 14.2, "mean_absolute_difference_in_changes_between_members_as_percent_of_their_mean_size": 18.2}, "ωB97M-V on a cluster against r²SCAN+rVV10": {"on_each_member's_sign": {"agree": 3, "disagree": 0}, "on_each_pair's_order": {"agree": 3, "disagree": 0}, "mean_difference": 0.153, "mean_absolute_difference_as_percent_of_the_mean_size": 7.8, "mean_absolute_difference_in_changes_between_members_as_percent_of_their_mean_size": 6.5}}}, {"quantity": "the largest rise on the whole way from the reactants to the products, any desorption included, in eV", "methods_and_checks": ["Plane-wave PAW DFT on slabs in VASP 6.6.1, with no zero-point terms. A learned potential proposed the structures, r²SCAN+rVV10 converged them, and any other method is a single point on those. Where 17 saddles from the same search were set against experiments, mostly for small molecules on silicon and metals, r²SCAN+rVV10's energy from the gas was off by 0.38 eV on average (70% of their mean size), and too low in 16. Against seven measured activation energies of eliminations from silanes, halodisilanes and germanes in the gas, r²SCAN+rVV10 with zero-point terms was off by 0.18 eV on average (8%), and missed our mark on the changes between like reactions (0.28 eV off, or about 100% of their mean size). On those molecules ωB97M-V (7%) and CCSD(T) (5%) met our marks. The highest step of one atom's removal didn't predict the measured activation energies of eight whole etches of Si and SiO₂, and missed our mark. Three of those, all by halogens or their atoms, had a stage for which no path to a stable product was found, and the other five were off by 0.8 eV on average (about 80%). These checks, and any counts of repeated searches, are from calculations in our DFT code, another code. The quickest 26 of 28 steps that were searched afresh in both codes had the same sort of outcome, though in one a search found only a part of the path. Their r²SCAN+rVV10 barriers and other energies differed by a mean 0.018 eV (under 2%), and by at most 0.05 eV but for two reaction energies (0.13 and 0.28 eV), whose searches probably found different products. The other 2 weren't compared. RPBE has no dispersion term, so can put a state that dispersion binds, as it does a large adsorbed molecule, far too high. The methods' agreement is therefore also counted without it. A value “on a cluster” is a hybrid's on the slab, corrected to the named method on a cluster that is cut from it, and so isn't independent of that hybrid's."], "members": [{"member": "0, (*O)₃Si(OH), bond to *O (a back bond)", "note": "Its own record lists a doubt.", "r²SCAN+rVV10": 2.36, "CCSD(T) on a cluster": 2.61, "HSE06-D3(BJ)": 2.48, "rev-vdW-DF2": 2.29, "RPBE": 2.7, "ωB97M-V on a cluster": 2.54}, {"member": "1, (*O)₂Si(OH)₂, bond to *O (a back bond)", "note": "Its own record lists a doubt.", "r²SCAN+rVV10": 1.95, "CCSD(T) on a cluster": 2.18, "HSE06-D3(BJ)": 2.05, "rev-vdW-DF2": 1.85, "RPBE": 2.25, "ωB97M-V on a cluster": 2.1}, {"member": "2, (*O)Si(OH)₃, bond to *O (a back bond)", "r²SCAN+rVV10": 1.59, "CCSD(T) on a cluster": 1.8, "HSE06-D3(BJ)": 1.73, "rev-vdW-DF2": 1.51, "RPBE": 1.79, "ωB97M-V on a cluster": 1.72}], "agreement": {"margin": 0.03, "all methods but CCSD(T) on a cluster and RPBE and ωB97M-V on a cluster": {"on_each_member's_sign": {"agree": 3, "disagree": 0}, "on_each_pair's_order": {"agree": 3, "disagree": 0}}, "all methods": {"on_each_member's_sign": {"agree": 3, "disagree": 0}, "on_each_pair's_order": {"agree": 3, "disagree": 0}}, "HSE06-D3(BJ) against r²SCAN+rVV10": {"on_each_member's_sign": {"agree": 3, "disagree": 0}, "on_each_pair's_order": {"agree": 3, "disagree": 0}, "mean_difference": 0.12, "mean_absolute_difference_as_percent_of_the_mean_size": 6.1, "mean_absolute_difference_in_changes_between_members_as_percent_of_their_mean_size": 5.2}, "rev-vdW-DF2 against r²SCAN+rVV10": {"on_each_member's_sign": {"agree": 3, "disagree": 0}, "on_each_pair's_order": {"agree": 3, "disagree": 0}, "mean_difference": -0.0833, "mean_absolute_difference_as_percent_of_the_mean_size": 4.2, "mean_absolute_difference_in_changes_between_members_as_percent_of_their_mean_size": 3.9}, "CCSD(T) on a cluster against r²SCAN+rVV10": {"on_each_member's_sign": {"agree": 3, "disagree": 0}, "on_each_pair's_order": {"agree": 3, "disagree": 0}, "mean_difference": 0.23, "mean_absolute_difference_as_percent_of_the_mean_size": 11.7, "mean_absolute_difference_in_changes_between_members_as_percent_of_their_mean_size": 5.2}, "RPBE against r²SCAN+rVV10": {"on_each_member's_sign": {"agree": 3, "disagree": 0}, "on_each_pair's_order": {"agree": 3, "disagree": 0}, "mean_difference": 0.28, "mean_absolute_difference_as_percent_of_the_mean_size": 14.2, "mean_absolute_difference_in_changes_between_members_as_percent_of_their_mean_size": 18.2}, "ωB97M-V on a cluster against r²SCAN+rVV10": {"on_each_member's_sign": {"agree": 3, "disagree": 0}, "on_each_pair's_order": {"agree": 3, "disagree": 0}, "mean_difference": 0.153, "mean_absolute_difference_as_percent_of_the_mean_size": 7.8, "mean_absolute_difference_in_changes_between_members_as_percent_of_their_mean_size": 6.5}}}, {"quantity": "the saddle's energy from the gas, in eV", "methods_and_checks": ["Plane-wave PAW DFT on slabs in VASP 6.6.1, with no zero-point terms. A learned potential proposed the structures, r²SCAN+rVV10 converged them, and any other method is a single point on those. Where 17 saddles from the same search were set against experiments, mostly for small molecules on silicon and metals, r²SCAN+rVV10's energy from the gas was off by 0.38 eV on average (70% of their mean size), and too low in 16. Against seven measured activation energies of eliminations from silanes, halodisilanes and germanes in the gas, r²SCAN+rVV10 with zero-point terms was off by 0.18 eV on average (8%), and missed our mark on the changes between like reactions (0.28 eV off, or about 100% of their mean size). On those molecules ωB97M-V (7%) and CCSD(T) (5%) met our marks. The highest step of one atom's removal didn't predict the measured activation energies of eight whole etches of Si and SiO₂, and missed our mark. Three of those, all by halogens or their atoms, had a stage for which no path to a stable product was found, and the other five were off by 0.8 eV on average (about 80%). These checks, and any counts of repeated searches, are from calculations in our DFT code, another code. The quickest 26 of 28 steps that were searched afresh in both codes had the same sort of outcome, though in one a search found only a part of the path. Their r²SCAN+rVV10 barriers and other energies differed by a mean 0.018 eV (under 2%), and by at most 0.05 eV but for two reaction energies (0.13 and 0.28 eV), whose searches probably found different products. The other 2 weren't compared. RPBE has no dispersion term, so can put a state that dispersion binds, as it does a large adsorbed molecule, far too high. The methods' agreement is therefore also counted without it. A value “on a cluster” is a hybrid's on the slab, corrected to the named method on a cluster that is cut from it, and so isn't independent of that hybrid's."], "members": [{"member": "0, (*O)₃Si(OH), bond to *O (a back bond)", "note": "Its own record lists a doubt.", "r²SCAN+rVV10": 1.61, "CCSD(T) on a cluster": 1.93, "HSE06-D3(BJ)": 1.76, "rev-vdW-DF2": 1.6, "RPBE": 2.3, "ωB97M-V on a cluster": 1.84}, {"member": "1, (*O)₂Si(OH)₂, bond to *O (a back bond)", "note": "Its own record lists a doubt.", "r²SCAN+rVV10": 1.22, "CCSD(T) on a cluster": 1.51, "HSE06-D3(BJ)": 1.37, "rev-vdW-DF2": 1.19, "RPBE": 1.9, "ωB97M-V on a cluster": 1.42}, {"member": "2, (*O)Si(OH)₃, bond to *O (a back bond)", "r²SCAN+rVV10": 0.84, "CCSD(T) on a cluster": 1.15, "HSE06-D3(BJ)": 1.02, "rev-vdW-DF2": 0.8, "RPBE": 1.44, "ωB97M-V on a cluster": 1.06}], "agreement": {"margin": 0.03, "all methods but CCSD(T) on a cluster and RPBE and ωB97M-V on a cluster": {"on_each_member's_sign": {"agree": 3, "disagree": 0}, "on_each_pair's_order": {"agree": 3, "disagree": 0}}, "all methods": {"on_each_member's_sign": {"agree": 3, "disagree": 0}, "on_each_pair's_order": {"agree": 3, "disagree": 0}}, "HSE06-D3(BJ) against r²SCAN+rVV10": {"on_each_member's_sign": {"agree": 3, "disagree": 0}, "on_each_pair's_order": {"agree": 3, "disagree": 0}, "mean_difference": 0.16, "mean_absolute_difference_as_percent_of_the_mean_size": 13.1, "mean_absolute_difference_in_changes_between_members_as_percent_of_their_mean_size": 3.9}, "rev-vdW-DF2 against r²SCAN+rVV10": {"on_each_member's_sign": {"agree": 3, "disagree": 0}, "on_each_pair's_order": {"agree": 3, "disagree": 0}, "mean_difference": -0.0267, "mean_absolute_difference_as_percent_of_the_mean_size": 2.2, "mean_absolute_difference_in_changes_between_members_as_percent_of_their_mean_size": 3.9}, "CCSD(T) on a cluster against r²SCAN+rVV10": {"on_each_member's_sign": {"agree": 3, "disagree": 0}, "on_each_pair's_order": {"agree": 3, "disagree": 0}, "mean_difference": 0.307, "mean_absolute_difference_as_percent_of_the_mean_size": 25.1, "mean_absolute_difference_in_changes_between_members_as_percent_of_their_mean_size": 3.9}, "RPBE against r²SCAN+rVV10": {"on_each_member's_sign": {"agree": 3, "disagree": 0}, "on_each_pair's_order": {"agree": 3, "disagree": 0}, "mean_difference": 0.657, "mean_absolute_difference_as_percent_of_the_mean_size": 53.7, "mean_absolute_difference_in_changes_between_members_as_percent_of_their_mean_size": 11.7}, "ωB97M-V on a cluster against r²SCAN+rVV10": {"on_each_member's_sign": {"agree": 3, "disagree": 0}, "on_each_pair's_order": {"agree": 3, "disagree": 0}, "mean_difference": 0.217, "mean_absolute_difference_as_percent_of_the_mean_size": 17.7, "mean_absolute_difference_in_changes_between_members_as_percent_of_their_mean_size": 3.9}}}, {"quantity": "the adsorption energy, in eV", "methods_and_checks": ["Plane-wave PAW DFT on slabs in VASP 6.6.1, with no zero-point terms. A learned potential proposed the structures, r²SCAN+rVV10 converged them, and any other method is a single point on those. Where 17 saddles from the same search were set against experiments, mostly for small molecules on silicon and metals, r²SCAN+rVV10's energy from the gas was off by 0.38 eV on average (70% of their mean size), and too low in 16. Against seven measured activation energies of eliminations from silanes, halodisilanes and germanes in the gas, r²SCAN+rVV10 with zero-point terms was off by 0.18 eV on average (8%), and missed our mark on the changes between like reactions (0.28 eV off, or about 100% of their mean size). On those molecules ωB97M-V (7%) and CCSD(T) (5%) met our marks. The highest step of one atom's removal didn't predict the measured activation energies of eight whole etches of Si and SiO₂, and missed our mark. Three of those, all by halogens or their atoms, had a stage for which no path to a stable product was found, and the other five were off by 0.8 eV on average (about 80%). These checks, and any counts of repeated searches, are from calculations in our DFT code, another code. The quickest 26 of 28 steps that were searched afresh in both codes had the same sort of outcome, though in one a search found only a part of the path. Their r²SCAN+rVV10 barriers and other energies differed by a mean 0.018 eV (under 2%), and by at most 0.05 eV but for two reaction energies (0.13 and 0.28 eV), whose searches probably found different products. The other 2 weren't compared. RPBE has no dispersion term, so can put a state that dispersion binds, as it does a large adsorbed molecule, far too high. The methods' agreement is therefore also counted without it. A value “on a cluster” is a hybrid's on the slab, corrected to the named method on a cluster that is cut from it, and so isn't independent of that hybrid's."], "members": [{"member": "0, (*O)₃Si(OH), bond to *O (a back bond)", "note": "Its own record lists a doubt.", "r²SCAN+rVV10": -0.75, "CCSD(T) on a cluster": -0.68, "HSE06-D3(BJ)": -0.72, "rev-vdW-DF2": -0.69, "RPBE": -0.4, "ωB97M-V on a cluster": -0.7}, {"member": "1, (*O)₂Si(OH)₂, bond to *O (a back bond)", "note": "Its own record lists a doubt.", "r²SCAN+rVV10": -0.73, "CCSD(T) on a cluster": -0.68, "HSE06-D3(BJ)": -0.69, "rev-vdW-DF2": -0.66, "RPBE": -0.35, "ωB97M-V on a cluster": -0.68}, {"member": "2, (*O)Si(OH)₃, bond to *O (a back bond)", "r²SCAN+rVV10": -0.75, "CCSD(T) on a cluster": -0.65, "HSE06-D3(BJ)": -0.71, "rev-vdW-DF2": -0.71, "RPBE": -0.34, "ωB97M-V on a cluster": -0.66}], "agreement": {"margin": 0.03, "all methods but CCSD(T) on a cluster and RPBE and ωB97M-V on a cluster": {"on_each_member's_sign": {"agree": 3, "disagree": 0}, "on_each_pair's_order": {"agree": 0, "disagree": 0, "too_close_to_tell": 3}}, "all methods": {"on_each_member's_sign": {"agree": 3, "disagree": 0}, "on_each_pair's_order": {"agree": 0, "disagree": 0, "too_close_to_tell": 3}}, "HSE06-D3(BJ) against r²SCAN+rVV10": {"on_each_member's_sign": {"agree": 3, "disagree": 0}, "on_each_pair's_order": {"agree": 0, "disagree": 0, "too_close_to_tell": 3}, "mean_difference": 0.0367, "mean_absolute_difference_as_percent_of_the_mean_size": 4.9, "mean_absolute_difference_in_changes_between_members_as_percent_of_their_mean_size": null}, "rev-vdW-DF2 against r²SCAN+rVV10": {"on_each_member's_sign": {"agree": 3, "disagree": 0}, "on_each_pair's_order": {"agree": 0, "disagree": 0, "too_close_to_tell": 3}, "mean_difference": 0.0567, "mean_absolute_difference_as_percent_of_the_mean_size": 7.6, "mean_absolute_difference_in_changes_between_members_as_percent_of_their_mean_size": null}, "CCSD(T) on a cluster against r²SCAN+rVV10": {"on_each_member's_sign": {"agree": 3, "disagree": 0}, "on_each_pair's_order": {"agree": 0, "disagree": 0, "too_close_to_tell": 3}, "mean_difference": 0.0733, "mean_absolute_difference_as_percent_of_the_mean_size": 9.9, "mean_absolute_difference_in_changes_between_members_as_percent_of_their_mean_size": null}, "RPBE against r²SCAN+rVV10": {"on_each_member's_sign": {"agree": 3, "disagree": 0}, "on_each_pair's_order": {"agree": 0, "disagree": 0, "too_close_to_tell": 3}, "mean_difference": 0.38, "mean_absolute_difference_as_percent_of_the_mean_size": 51.1, "mean_absolute_difference_in_changes_between_members_as_percent_of_their_mean_size": null}, "ωB97M-V on a cluster against r²SCAN+rVV10": {"on_each_member's_sign": {"agree": 3, "disagree": 0}, "on_each_pair's_order": {"agree": 0, "disagree": 0, "too_close_to_tell": 3}, "mean_difference": 0.0633, "mean_absolute_difference_as_percent_of_the_mean_size": 8.5, "mean_absolute_difference_in_changes_between_members_as_percent_of_their_mean_size": null}}}, {"quantity": "the reaction energy, in eV", "methods_and_checks": ["Plane-wave PAW DFT on slabs in VASP 6.6.1, with no zero-point terms. A learned potential proposed the structures, r²SCAN+rVV10 converged them, and any other method is a single point on those. Where 17 saddles from the same search were set against experiments, mostly for small molecules on silicon and metals, r²SCAN+rVV10's energy from the gas was off by 0.38 eV on average (70% of their mean size), and too low in 16. Against seven measured activation energies of eliminations from silanes, halodisilanes and germanes in the gas, r²SCAN+rVV10 with zero-point terms was off by 0.18 eV on average (8%), and missed our mark on the changes between like reactions (0.28 eV off, or about 100% of their mean size). On those molecules ωB97M-V (7%) and CCSD(T) (5%) met our marks. The highest step of one atom's removal didn't predict the measured activation energies of eight whole etches of Si and SiO₂, and missed our mark. Three of those, all by halogens or their atoms, had a stage for which no path to a stable product was found, and the other five were off by 0.8 eV on average (about 80%). These checks, and any counts of repeated searches, are from calculations in our DFT code, another code. The quickest 26 of 28 steps that were searched afresh in both codes had the same sort of outcome, though in one a search found only a part of the path. Their r²SCAN+rVV10 barriers and other energies differed by a mean 0.018 eV (under 2%), and by at most 0.05 eV but for two reaction energies (0.13 and 0.28 eV), whose searches probably found different products. The other 2 weren't compared. RPBE has no dispersion term, so can put a state that dispersion binds, as it does a large adsorbed molecule, far too high. The methods' agreement is therefore also counted without it. A value “on a cluster” is a hybrid's on the slab, corrected to the named method on a cluster that is cut from it, and so isn't independent of that hybrid's."], "members": [{"member": "0, (*O)₃Si(OH), bond to *O (a back bond)", "note": "Its own record lists a doubt. It's to the lowest product found, which is at another bond or site than the path. The path's own is +0.50 eV in r²SCAN+rVV10.", "r²SCAN+rVV10": -0.16, "HSE06-D3(BJ)": -0.05, "rev-vdW-DF2": -0.07, "RPBE": 0.32}, {"member": "1, (*O)₂Si(OH)₂, bond to *O (a back bond)", "note": "Its own record lists a doubt. It's to the lowest product found, which is at another bond or site than the path. The path's own is -0.14 eV in r²SCAN+rVV10.", "r²SCAN+rVV10": -0.37, "HSE06-D3(BJ)": -0.29, "rev-vdW-DF2": -0.31, "RPBE": 0.15}, {"member": "2, (*O)Si(OH)₃, bond to *O (a back bond)", "note": "It's to the lowest product found. The path's own is +0.80 eV in r²SCAN+rVV10.", "r²SCAN+rVV10": 0.68, "HSE06-D3(BJ)": 0.7, "rev-vdW-DF2": 0.61, "RPBE": -0.15}], "agreement": {"margin": 0.03, "all methods but RPBE": {"on_each_member's_sign": {"agree": 3, "disagree": 0}, "on_each_pair's_order": {"agree": 3, "disagree": 0}}, "all methods": {"on_each_member's_sign": {"agree": 0, "disagree": 3}, "on_each_pair's_order": {"agree": 1, "disagree": 2}}, "HSE06-D3(BJ) against r²SCAN+rVV10": {"on_each_member's_sign": {"agree": 3, "disagree": 0}, "on_each_pair's_order": {"agree": 3, "disagree": 0}, "mean_difference": 0.07, "mean_absolute_difference_as_percent_of_the_mean_size": 17.4, "mean_absolute_difference_in_changes_between_members_as_percent_of_their_mean_size": 8.6}, "rev-vdW-DF2 against r²SCAN+rVV10": {"on_each_member's_sign": {"agree": 3, "disagree": 0}, "on_each_pair's_order": {"agree": 3, "disagree": 0}, "mean_difference": 0.0267, "mean_absolute_difference_as_percent_of_the_mean_size": 18.2, "mean_absolute_difference_in_changes_between_members_as_percent_of_their_mean_size": 15.2}, "RPBE against r²SCAN+rVV10": {"on_each_member's_sign": {"agree": 0, "disagree": 3}, "on_each_pair's_order": {"agree": 1, "disagree": 2}, "mean_difference": 0.0567, "mean_absolute_difference_as_percent_of_the_mean_size": 151.2, "mean_absolute_difference_in_changes_between_members_as_percent_of_their_mean_size": 128.6}}}]}